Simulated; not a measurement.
{"formula": "C20H18N4O15P2V4", "space_group": "P-1", "property": "effective masses", "method": {"name": "r²SCAN+rVV10 without spin–orbit coupling or phonons, as the bare bands' conductivity masses, averaged over each edge's carriers at 300 K", "program": "The DFT code and BoltzTraP2 26.3.1"}, "notes": ["A carrier's mass is the harmonic mean over directions.", "The distance to the next band is the least at one k-point, among the states within 0.1 eV of the edge.", "The moments are held in their order, which a real crystal may have lost at 300 K. Another order, even of nearly the same energy, can halve or double a heavy mass.", "Values are capped at 50 mₑ. A heavier mass is only rough, and the interpolation's noise can make it far too light.", "Coordinates of k are in the reciprocal axes of the conventional cell.", "The remaining notes are on the crystal's structure and ground state.", "Without a U, the gap in r²SCAN+rVV10 of a compound with moments on an open d shell can be several times too narrow.", "r²SCAN+rVV10 can choose the wrong magnetic order, or give one to a crystal that really has none."], "caution": "Some of these results are doubtful; see the notes after them.", "structure": {"cell": {"a": 8.232, "b": 9.093, "c": 9.532, "alpha": 96.78, "beta": 110.17, "gamma": 99.13}, "sites": [["N", "2i", 0.369, 0.0912, 0.7127], ["N", "2i", 0.4355, 0.6917, 0.3506], ["H", "2i", 0.0166, 0.7679, 0.4103], ["H", "2i", 0.0467, 0.5757, 0.7908], ["H", "2i", 0.0668, 0.7854, 0.6874], ["H", "2i", 0.1976, 0.9649, 0.3345], ["H", "2i", 0.2256, 0.4723, 0.5221], ["H", "2i", 0.2393, 0.4994, 0.2671], ["H", "2i", 0.3005, 0.9946, 0.8743], ["H", "2i", 0.3543, 0.1331, 0.2832], ["H", "2i", 0.4398, 0.658, 0.7507], ["V", "2i", 0.0278, 0.8128, 0.0206], ["V", "2i", 0.4463, 0.7249, 0.1215], ["C", "2i", 0.1144, 0.8591, 0.4952], ["C", "2i", 0.1424, 0.8677, 0.6481], ["C", "2i", 0.2148, 0.9689, 0.4525], ["C", "2i", 0.2711, 0.9846, 0.7534], ["C", "2i", 0.3192, 0.5638, 0.511], ["C", "2i", 0.324, 0.5794, 0.3695], ["C", "2i", 0.3408, 0.0847, 0.5633], ["C", "2i", 0.4378, 0.6672, 0.6379], ["C", "2i", 0.4458, 0.2158, 0.3811], ["C", "2i", 0.4519, 0.2058, 0.5275], ["P", "2i", 0.2204, 0.4251, 0.8775], ["O", "1a", 0, 0, 0], ["O", "2i", 0.0324, 0.2924, 0.1455], ["O", "2i", 0.0983, 0.4968, 0.7498], ["O", "2i", 0.1045, 0.2708, 0.8789], ["O", "2i", 0.2406, 0.8184, 0.1175], ["O", "2i", 0.2757, 0.5272, 0.0309], ["O", "2i", 0.3642, 0.3919, 0.8228], ["O", "2i", 0.4808, 0.7917, 0.9846]], "relaxed_in": "r²SCAN+rVV10", "starting_structure": "a measured one from the Crystallography Open Database"}, "values": {"electron_mass_mₑ": "over 50", "electron_masses_by_direction_mₑ": {"at 10° from a": "over 50", "at 21° from [01−1]": "over 50", "at 23° from [011]": "over 50"}, "electron_mass_within_layers_mₑ": "over 50", "electron_density_of_states_mass_mₑ": 20, "effective_density_of_conduction_states_at_300_K_per_cm3": 2.2e+21, "conduction_bottom_at": "Γ", "distance_to_the_next_conduction_band_of_its_spin_eV": 0.32, "hole_mass_mₑ": 46, "hole_masses_by_direction_mₑ": {"at 2° from a": 16, "at 11° from b": "over 50", "normal to the ab plane": "over 50"}, "hole_mass_within_layers_mₑ": 31, "hole_density_of_states_mass_mₑ": 14, "effective_density_of_valence_states_at_300_K_per_cm3": 1.4e+21, "valence_top_at": "zone-boundary point k = (0, 0.5, 0)", "distance_to_the_next_valence_band_of_its_spin_eV": 1.31}, "ground_state": {"method": "r²SCAN+rVV10", "program": "dft", "energy_above_hull_meV_per_atom": 179, "magnetic_order": "antiferromagnetic"}, "notes_on_the_results": {"notes": ["The conduction band comes within 0.02 eV of its bottom at the zone-boundary point k = (0, 0.5, 0) too.", "Electrons, whose edge lies at Γ: 130 mₑ at 10° from a, 400 at 21° from [01−1] and 710 at 23° from [011], with a harmonic mean of 250. Within the layers the mass runs from 130 mₑ at 9° from a to 430 along b, with a harmonic mean of 200. Their band comes within 0.02 eV of that edge at the zone-boundary point k = (0, 0.5, 0), where the gap counts as direct. Their density-of-states mass, with all bands and valleys, is 19.8 mₑ. At the edge's own wavevector, the next band of its spin lies 0.35 eV higher. Among the states within 0.1 eV of the edge, that vertical distance falls to about 0.32 eV.", "Holes, whose edge lies at the zone-boundary point k = (0, 0.5, 0): 16.0 mₑ at 2° from a, 360 at 11° from b and 2400 normal to the ab plane, with a harmonic mean of 45.7. Within the layers the mass runs from 16.0 mₑ at 2° from a to 360 at 11° from b, with a harmonic mean of 30.6, or 24.2 with the heavier counted as 50. Their density-of-states mass, with all bands and valleys, is 14.3 mₑ. At the edge's own wavevector, the next band of its spin lies 1.37 eV lower. Among the states within 0.1 eV of the edge, that vertical distance falls to about 1.31 eV.", "The gap of these bands, 1.09 eV, is well under HSE06's, 2.77, but HSE06 can overstate the gaps of such compounds, so either may be the nearer."], "on_the_method": {"known_error": "We have no test on magnets or on bands as narrow as its electrons' and holes', whose masses depend strongly on the functional, and whose real carriers often hop as small polarons."}}, "run_times": {"this_property": ["r²SCAN+rVV10 single point with band energies, 4 runs (63 atoms, 72 k-points, spin-polarised): from 2.3 min (bands at 50 k-points) to 6.1 min (bands at 320 k-points) on 16 vCPUs (AMD EPYC), summing to 17 min.", "BoltzTraP2, band interpolation and Boltzmann transport (63 atoms, 6 bands, 50 irreducible k-points): 3 s on 4 vCPUs (AMD EPYC).", "Together these used 4.4 vCPU-hours."]}}